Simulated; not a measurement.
{"formula": "Hg3AsS4Cl", "space_group": "P6_3mc", "property": "the gap and the moments in a hybrid functional", "method": {"name": "a hybrid functional, starting from the crystal as relaxed in r²SCAN", "program": "dft", "settings": {"hybrid": "r2SCAN0"}, "run_in": "r²SCAN0", "as_run": ["The DFT code calculated the crystal as relaxed in r²SCAN, with no atom moved, in r²SCAN0, which has 25% exact exchange at every range, with the rest of exchange and correlation from r²SCAN."], "in_general": "Bands and any moments are made self-consistent in the hybrid from the ground state's magnetic order, with atoms held and without spin–orbit coupling. The less a crystal screens, the more exact exchange it needs. In our tests against 125 nonmagnetic solids' measured gaps, HSE06 was mostly nearer where PBE0 gave under 5 eV, which averaged 0.5 too wide. PBE0 was nearer above. Beyond 6.5 eV both fell short. The DFT code gives the levels and the moments, and our own scripts find the band edges among them."}, "notes": ["The DFT code calculated the crystal as relaxed in r²SCAN, with no atom moved, in r²SCAN0, which has 25% exact exchange at every range, with the rest of exchange and correlation from r²SCAN."], "values": {"band_gap_by_r²SCAN0_in_eV": 3.18}, "structure": {"cell": {"a": 7.511, "c": 9.263}, "sites": [["Hg", "6c", 0.4967, 0.5033, 0], ["As", "2a", 0, 0, 0.0166], ["S", "2b", "1/3", "2/3", 0.1349], ["S", "6c", 0.1487, 0.8513, 0.3853], ["Cl", "2b", "1/3", "2/3", 0.7115]], "relaxed_in": "r²SCAN", "starting_structure": "a measured one from the Crystallography Open Database"}, "notes_on_the_results": {"notes": ["Band gap (r²SCAN0): 3.18 eV, indirect, from K to a point near k = (0, 0, 0.2). The least direct gap is 3.60 eV, at a point near k = (0.03, 0.03, 0). r²SCAN's own gap is 1.75 eV, and its least direct gap is 2.13 eV. Here k is in the reciprocal axes of the conventional cell."]}, "run_times": {"this_calculation": ["r²SCAN0 single point with band energies (18 atoms, 3×3×3 k-mesh, bands at 5 k-points): 63 s on 16 vCPUs (AMD EPYC)."]}}